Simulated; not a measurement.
{"formula": "AgZnInTe3", "space_group": "Cm", "property": "band gap", "method": {"name": "HSE06, without phonons or spin–orbit coupling, but for the values that name the coupling", "program": "dft", "known_error": "In our tests on 80 compounds of Cu or Ag, HSE06 missed the measured gap by 0.35 eV on average, and was usually too narrow."}, "notes": ["The change that spin–orbit coupling makes to the gap is from HSE06 made self-consistent with it."], "structure": {"cell": {"a": 14.822, "b": 4.448, "c": 6.369, "beta": 115.51}, "sites": [["Ag", "2a", 0, 0, 0], ["Zn", "2a", 0.3391, 0, 0.3388], ["In", "2a", 0.6687, 0, 0.6555], ["Te", "2a", 0.1748, 0, 0.9368], ["Te", "2a", 0.4945, 0, 0.2492], ["Te", "2a", 0.8377, 0, 0.5659]], "relaxed_in": "r²SCAN+rVV10", "starting_structure": "a calculated one, made by putting other elements into a structure from the Materials Project or the Crystallography Open Database and relaxing it with the learned potential PET-OMat"}, "values": {"band_gap_eV": 1.02, "gap_type": "direct", "valence_top_at": "Γ", "conduction_bottom_at": "Γ", "least_direct_gap_eV": 1.02, "band_gap_with_spin_orbit_eV": 0.86, "least_direct_gap_with_spin_orbit_eV": 0.86}, "ground_state": {"method": "r²SCAN+rVV10", "program": "dft", "energy_above_hull_meV_per_atom": 14, "band_gap_eV": 0.57, "band_gap_with_spin_orbit_eV": 0.45, "magnetic_order": "none"}, "run_times": {"this_property": ["HSE06 single point with band energies (6 atoms, 72 k-points, bands at 1 k-point): 64 s on 16 vCPUs (AMD EPYC).", "HSE06 single point, 2 runs (6 atoms): 17 s (30 k-points) and 34 s (72 k-points) on 16 vCPUs (AMD EPYC).", "HSE06+SOC single point (6 atoms, 30 k-points): 1.7 min on 16 vCPUs (AMD EPYC).", "Together these used 58 vCPU-minutes."]}}